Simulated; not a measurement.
{"what": "the O 1s and Al 2p XPS lines at a defect", "defect": "a dangling bond on O, backed by one Al", "place": "1.2 Å into the amorphous Al₂O₃ from interface 2, monolayer WSe₂ over amorphous Al₂O₃", "stack": "amorphous Al₂O₃ on monolayer WSe₂", "series": ["XPS lines: the dangling bonds of one stack, in a stack of amorphous Al₂O₃ on monolayer WSe₂"], "model": "The clean cell has 220 atoms and is 13.2 × 11.4 Å in the plane. It repeats 6 Å of monolayer WSe₂ and 13 Å of amorphous Al₂O₃, with no vacuum. The periodic stack alternates unstrained monolayer WSe₂ with amorphous Al₂O₃, whose outermost O atoms are 11 Å apart, across van der Waals gaps. The oxide's faces have 2.7 H atoms per nm², in six hydroxyl groups and one water molecule that is bound to Al. The oxide was melted and quenched alone, between flat walls, on the learned potential NEP89, and then annealed on the learned potential PET-MAD, while a restraint kept the film from polarising along the normal. This one was chosen from 8 that r²SCAN+rVV10 relaxed, by their energies, gaps, built-in fields and odd coordinations. r²SCAN+rVV10 aged it by keeping whichever of 126 local disturbances lowered it, and relaxed its atoms and its period. It is one model of many possible local structures.", "method": "XPS binding energies by ΔSCF in VASP 6.6.1, with plane waves to 420 eV and PAW potentials, in the screened hybrid HSE06, the meta-GGA r²SCAN and the GGA PBEsol, each self-consistent. A binding energy is the total energy with one core electron taken from one atom, less the ground state's, with the atoms held. The valence electrons relax about the hole. The hole is spherical and has no spin, and the other core electrons are frozen, so there are no multiplets, spin–orbit splittings, satellites or widths. The structures were relaxed beforehand in our DFT code's HSE06 with D3(BJ). The runs have the one k-point (¼, ¼, ¼). The electron leaves the cell, and the hole's periodic images are removed by this study's own solution of Komsa and Pasquarello's model, with the layers' calculated optical permittivities. That leaves a lone hole at its nearest interface, with the thick layer on each side going on for ever, and with any layer of under 8.5 Å between them as it is. No layer has free carriers. That model has 0.9 Å of vacuum on each side of the monolayer, which best fitted the calculated potential about holes in such stacks. The defect has the lowest form that a search found near its site, from starts that were built by rule or proposed by learned potentials. It's named as it was built, and its bonds show what it became. Only a few of the added and near atoms have a hole. Most near ones were picked for a bond to an added atom or for the largest change of their potential in our DFT code, so they aren't typical. Each charge has the spin that a search for lower electronic states found in our DFT code, and keeps it with the hole. Of the charges that stayed at the defect, those given are up to three that HSE06 has lowest as the Fermi level crosses the gap of monolayer WSe₂, with the one at its top, and the neutral one of a bare O vacancy. None under −4 was tried, and those over +4 only for some impurities and added protons. The defect's own images are removed by that model too, with static permittivities, and its cell is lined up with the clean stack at the far atoms. The PAW files are Al_GW, H, O, Se_GW and W_sv_GW. VASP's warning from BRMIX comes once, as a charged cell's run starts from neutral atoms' densities, and is harmless there. Where mixing didn't settle, a run went on by direct minimisation, and any error from FEXCP is that first try's.", "known_errors": "Against measurements, this study's HSE06 values (r²SCAN's at metals) were off on average by 0.32 eV (28.4%) in 55 shifts of atoms at interfaces or defects (with the right sign in 50 of the 51 of 0.3 eV or more), 0.33 eV (12.1%) in 16 shifts between layers (with the right sign in 16 of the 16 of 0.3 eV or more) and 0.42 eV (42% of a typical shift of 1 eV) in 38 lines counted from another element's or from a metal's Fermi level. Our marks are 25% with nine right signs in ten for each of the first two groups, and 0.5 eV for the third. By those, the first misses. Without GeO₂'s values, whose miss led us to change Ge's PAW file, the first group was 0.29 eV (26.6%) off, and the first misses. 49 more measured values have no calculated one. A measured peak's assignment to a bonding is itself often inferred, and some were measured on another shell, as Ga's and Ge's 3d. Of the shifts in the first two groups, O's 12 were 0.50 eV (32.1%) off. As a test of the frozen core, HSE06's shifts between gas molecules were set against all-electron ΔSCF in PySCF: O 1s was, on average over 15 shifts, 0.02 eV (1%) off; Al 2p was, on average over 2 shifts, 0.15 eV (12%) off. In r²SCAN, a cell of twice the area moved six shifts in three clean stacks by up to 0.04 eV (4% of a shift of 1 eV), and a 4 × 4 mesh of k-points by up to 0.01. A shift between two layers includes this model's interface dipole. Its error can only be judged from the band offsets, which have the functional's own error too. Over this study's defects the size checks average 0.02, 0.03 and 0.07 eV at charges 0, ±1 and ±2 (about 9, 3 and 6% of the initial-state changes), though far-reaching forms have none. At ±3 and ±4, where few have one, the correction for the defect's images averages 0.4 eV (25%). No higher charge has one, so those are the least sure. ", "notes": ["With the defect in charge −1, the defect has rebonded, and left the site at which it was built; the whole sheet has slid along the film, as only so small a cell allows; the stack's own bond O162–H217 has broken; 5 bonds beyond the defect's own atoms have formed or broken, so the changes include a rearrangement of the stack."], "conventions": "A shift is positive where the binding energy is higher, and counts from a layer's mean line in the clean stack: O 1s and Al 2p from that of the amorphous Al₂O₃. A mean line is that of the layer's regular inner atoms, with their mean initial state and the mean screening of up to three of them. A shift's initial-state part is that of the core's Kohn–Sham level in the ground state, and its final-state part is the rest, which comes from how the hole is screened. Each binding energy is calculated as a difference from the same line in a gas, and put on an absolute scale by the measured O 1s at 539.9 eV in H₂O (as given in Huang, J. Chem. Theory Comput., 20, 7990, 2024) and Al 2p at 79.33 eV in Al(C₅H₇O₂)₃ (as given in Schaaf, Lawrence Berkeley Laboratory preprint LBL-4176, 1975, on an old scale that is probably about 0.2 eV low). A shift uses no measured value. The valence edge of monolayer WSe₂ is the lone sheet's, at the layer's middle in the clean stack, in each functional's own bands, and a crystal's includes spin–orbit coupling. Its distance from this cell's last filled level is our DFT code's, with r²SCAN's for PBEsol. A measurement from the Fermi level is higher by that level's height over the edge. An IAO charge is an atom's charge in our DFT code's intrinsic atomic orbitals, in HSE06, without the hole. Atoms keep their numbers in the clean stack. A depth counts from the plane that divides two layers, which an interface's own atoms can lie on either side of. Interface 1 is monolayer WSe₂ under amorphous Al₂O₃. Interface 2 is monolayer WSe₂ over amorphous Al₂O₃. Added atoms follow the last. A change is an atom's binding energy with the defect, less its own in the clean stack. Places in Å count from the defect's centre, with z across the layers. A size check is what a cell of twice the area, relaxed again, would add to a line's initial-state part, going by the potential at that atom in our DFT code's HSE06. The values don't include it.", "mean_lines_of_the_clean_stack": [{"line": "Al 2p", "layer": "amorphous Al₂O₃", "inner_atoms": 34, "of_which_a_hole_counts_in_the_mean": 3, "shift_eV": "the zero", "Al 2p binding energy from the valence edge of monolayer WSe₂, eV": {"HSE06": 74.29, "r²SCAN": 74.41, "PBEsol": 74.52}, "standard_deviation_of_their_initial_state_shifts_in_PBEsol_eV": 0.36, "slope_of_the_layer's_initial_state_shifts_along_z_in_PBEsol_eV_per_nm": -0.14, "part of the line that is screening by the other layers, in the continuum model, eV": -0.05}, {"line": "O 1s", "layer": "amorphous Al₂O₃", "inner_atoms": 62, "of_which_a_hole_counts_in_the_mean": 3, "shift_eV": "the zero", "O 1s binding energy from the valence edge of monolayer WSe₂, eV": {"HSE06": 530.81, "r²SCAN": 531.01, "PBEsol": 531.2}, "standard_deviation_of_their_initial_state_shifts_in_PBEsol_eV": 0.43, "slope_of_the_layer's_initial_state_shifts_along_z_in_PBEsol_eV_per_nm": -0.14, "part of the line that is screening by the other layers, in the continuum model, eV": -0.05}], "the_same_atoms_in_the_clean_stack": [{"atom": "O161", "place": "1.1 Å into the amorphous Al₂O₃ from interface 2", "bonds_angstrom": {"H219": 0.987, "Al60": 1.747}, "bond_angles_degrees": [106], "iao_charge": -0.87, "O 1s shift, eV": {"HSE06": -0.35, "r²SCAN": -0.34, "PBEsol": -0.34}, "parts_of_PBEsol's_shift_eV": {"initial_state": -0.2, "final_state": -0.14}}, {"atom": "Al67", "place": "3.6 Å into the amorphous Al₂O₃ from interface 2", "bonds_angstrom": {"O207": 1.78, "O187": 1.802, "O118": 1.861, "O186": 1.888, "O179": 1.929}, "iao_charge": 1.32, "Al 2p shift, eV": {"HSE06": -0.56, "r²SCAN": -0.55, "PBEsol": -0.5}, "parts_of_PBEsol's_shift_eV": {"initial_state": -0.53, "final_state": 0.03}}, {"atom": "O162", "place": "0.9 Å into the amorphous Al₂O₃ from interface 2", "bonds_angstrom": {"H218": 0.963, "H217": 1.011, "Al68": 1.905}, "bond_angles_degrees": [107, 110, 119], "iao_charge": -0.67, "O 1s shift, eV": {"HSE06": 2.18, "r²SCAN": 2.14, "PBEsol": 1.98}, "parts_of_PBEsol's_shift_eV": {"initial_state": 1.64, "final_state": 0.34}}], "with_the_defect": [{"charge": "−1", "net_spin_moment_mu_B": 0, "Fermi levels at which our DFT code's HSE06 has it lowest of the charges that stayed at the defect, in eV over the valence edge of monolayer WSe₂ where that layer comes nearest, in a gap of 1.75 eV": [0.0, 1.75], "place": "1.7 Å into the amorphous Al₂O₃ from interface 2", "new_bonds_angstrom": {"Al60–O134": 2.02, "Al67–O161": 2.04, "Al77–O186": 1.97, "Al88–O153": 1.93, "O161–H217": 0.97}, "broken_bonds_angstrom": {"Al95–O138": 2.44, "O162–H217": 2.03}, "atoms_with_a_hole": [{"atom": "O161", "which": "0.0 Å from the defect's centre", "place": "1.7 Å into the amorphous Al₂O₃ from interface 2", "bonds_angstrom": {"H217": 0.969, "Al60": 1.781, "Al67": 2.038}, "bond_angles_degrees": [97, 115, 129], "iao_charge": -0.8, "O 1s shift, eV": {"HSE06": 0.02, "r²SCAN": 0.02, "PBEsol": -0.02}, "parts_of_PBEsol's_shift_eV": {"initial_state": -0.18, "final_state": 0.16}, "change_eV": {"HSE06": 0.37, "r²SCAN": 0.36, "PBEsol": 0.32}, "parts_of_PBEsol's_change_eV": {"initial_state": 0.01, "final_state": 0.31}, "size_check_eV": 0.0}, {"atom": "Al67", "which": "2.0 Å from the defect's centre", "place": "3.4 Å into the amorphous Al₂O₃ from interface 2", "bonds_angstrom": {"O187": 1.808, "O118": 1.861, "O207": 1.88, "O179": 1.975, "O161": 2.038, "O186": 2.077}, "iao_charge": 1.29, "Al 2p shift, eV": {"HSE06": -0.76, "r²SCAN": -0.74, "PBEsol": -0.73}, "parts_of_PBEsol's_shift_eV": {"initial_state": -0.7, "final_state": -0.03}, "change_eV": {"HSE06": -0.2, "r²SCAN": -0.19, "PBEsol": -0.23}, "parts_of_PBEsol's_change_eV": {"initial_state": -0.17, "final_state": -0.06}, "size_check_eV": -0.05}, {"atom": "O162", "which": "2.9 Å from the defect's centre", "place": "0.9 Å into the amorphous Al₂O₃ from interface 2", "bonds_angstrom": {"H218": 0.957, "Al68": 1.763}, "bond_angles_degrees": [111], "iao_charge": -0.89, "O 1s shift, eV": {"HSE06": -1.46, "r²SCAN": -1.45, "PBEsol": -1.4}, "parts_of_PBEsol's_shift_eV": {"initial_state": -1.26, "final_state": -0.14}, "change_eV": {"HSE06": -3.64, "r²SCAN": -3.59, "PBEsol": -3.39}, "parts_of_PBEsol's_change_eV": {"initial_state": -2.91, "final_state": -0.48}, "size_check_eV": 0.0}], "near_atoms_angstrom": {"O161": [0.0, 0.0, 0.0], "H217": [0.8, 0.28, 0.46], "Al60": [-1.32, 0.99, -0.66], "Al67": [0.31, -1.13, -1.67], "O186": [-1.7, -0.62, -1.52], "O187": [1.99, -1.41, -1.07], "O134": [-0.56, 2.64, 0.22], "O118": [0.65, 0.44, -2.6], "O162": [2.79, 0.27, 0.84], "O179": [-0.45, -2.77, -0.87], "H220": [-0.24, 2.73, 1.12], "O153": [-1.11, 2.22, -2.03], "Al64": [0.94, 2.15, -2.3], "Al68": [3.19, -0.09, -0.84], "O166": [2.51, 1.7, -1.36], "O159": [-3.15, 1.22, -0.3], "Al76": [-2.14, -2.43, -1.03]}, "PBEsol's initial-state changes of the near atoms' lines, with no hole, eV": {"O161 1s": 0.01, "Al60 2p": 0.31, "Al67 2p": -0.17, "O186 1s": -0.37, "O187 1s": -0.76, "O134 1s": 1.06, "O118 1s": -0.39, "O162 1s": -2.91, "O179 1s": -0.01, "O153 1s": -0.11, "Al64 2p": -0.19, "Al68 2p": -1.1, "O166 1s": -0.56, "O159 1s": -0.42, "Al76 2p": -0.38}}], "agreement_of_the_functionals_on_the_changes": {"margin": 0.1, "all methods": {"on_each_atom's_sign": {"agree": 3, "disagree": 0}, "on_each_pair's_order": {"agree": 3, "disagree": 0}}, "r²SCAN against HSE06": {"on_each_atom's_sign": {"agree": 3, "disagree": 0}, "on_each_pair's_order": {"agree": 3, "disagree": 0}, "mean_difference": 0.0167, "mean_absolute_difference_as_percent_of_the_mean_size": 1.7, "mean_absolute_difference_in_changes_between_atoms_as_percent_of_their_mean_size": 1.5}, "PBEsol against HSE06": {"on_each_atom's_sign": {"agree": 3, "disagree": 0}, "on_each_pair's_order": {"agree": 3, "disagree": 0}, "mean_difference": 0.0567, "mean_absolute_difference_as_percent_of_the_mean_size": 7.8, "mean_absolute_difference_in_changes_between_atoms_as_percent_of_their_mean_size": 7.5}}, "median minutes for one hole on 32 CPUs, with each functional starting from the last one's orbitals": {"PBEsol": 3.2, "r²SCAN": 4.4, "HSE06": 17.0}, "run_times": ["single points of the ground state in VASP, in PBEsol, then r²SCAN, then HSE06, 2 runs (219 to 220 atoms): 1,614 to 2,645 s each on 32 vCPUs (AMD EPYC, Intel Xeon).", "single points with a core hole in VASP, in PBEsol, then r²SCAN, then HSE06, 12 runs (219 to 220 atoms): 1,110 to 1,837 s each on 32 vCPUs (AMD EPYC, Intel Xeon)."]}